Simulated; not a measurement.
{"material": "amorphous Si₆₂B₂₆Ge₁₂ oxide", "family": "silicate glasses and oxynitrides", "design": {"base": "Si", "second": "Ge", "second_percent": 12, "third": "B", "third_percent": 26, "fourth": null, "fourth_percent": 0, "nitrogen": 0}, "nominal_atomic_percent": {"B": 9.06, "Ge": 4.18, "O": 65.16, "Si": 21.6}, "method": "The learned potential PET-MAD-S 1.6 cooled 6 melts of about 100 atoms (starting temperature 4300 to 4500 K) at 120 K/ps, with its pressure corrected to DFT's, to 45% of their starting temperature, and then to 300 K in a few ps. r²SCAN+rVV10 then relaxed each glass's atoms and volume at 0 K. Springs kept the hot anions from pairing. So fast a quench leaves more disorder than a real glass has, and the composition may really crystallise or unmix. VASP then calculated the cells in r²SCAN+rVV10 at one k-point, without spin. A cell counts as relaxed if no force is over 0.15 eV/Å. A learned potential proposes how the ions follow a strain or a field, and directions in which it slides are pinned. That can leave one cell's modulus a fifth too high. The moduli are Voigt's averages, an upper bound. Neighbours are counted within 1.32 times the cation's usual distance to its three nearest anions, and their means are over the cations. The mean bond length averages each kind of bond's median. The formation energy is from the elements' crystals and molecules, whose runs had their own cutoff and k-meshes, with no correction. The electrons' responses are plain r²SCAN's. The spectrum is of independent electrons on a finer mesh, with the empty bands raised by HSE06's shift. Tauc's line is fitted where α is 30,000 to 100,000 per cm, and no gap is given where it ends well below the cells' lowest transitions. The index is at 633 nm, from ε∞ in a finite field, with that spectrum's dispersion.", "check_against_measurements": {"summary": "Against measurements on dense films and bulk glasses of oxides and oxynitrides, this method's mean error, and its root-mean-square error in a change, were: density 1% low and 5% (45 cases); Young's modulus 18% low and 21% (29 cases); index 1% high and 3% (34 cases); dielectric constant κ 3% low and 37% (76 cases); Tauc gap 13% low and 23% (31 cases, and 1 with no value). Over amorphous materials of all sorts, they were 1% high and 2% for 50 bond lengths, and 1% high and 13% for 53 coordination numbers. No formation energy or thermal conductivity was compared.", "properties": {"density": {"bar": "met", "least_change_taken_as_resolved": "12%"}, "Young's modulus": {"bar": "missed, with an error in a change of 21% (23% among films), against a bar of 11% and 64% for predicting no change", "least_change_taken_as_resolved": "26%"}, "refractive index": {"bar": "missed, with an error in a change of 4.1% among films, against a bar of 3.5% and 19% for predicting no change", "least_change_taken_as_resolved": "7%"}, "dielectric constant κ": {"bar": "missed, with an error in a change of 37% (45% among films), against a bar of 15% and 90% for predicting no change", "least_change_taken_as_resolved": "45%"}, "Tauc gap": {"bar": "missed, with an error in a change of 23%, against a bar of 9% and 39% for predicting no change", "least_change_taken_as_resolved": "26%"}, "mean bond length": {"bar": "missed, with an error in a change of 2.7% among films, against a bar of 2% and 22% for predicting no change", "least_change_taken_as_resolved": "4%"}, "mean coordination number": {"bar": "missed, with an error in a change of 13% (15% among films), against a bar of 10% and 69% for predicting no change", "least_change_taken_as_resolved": "17%"}}}, "density_g_per_cm3": {"mean": 2.413, "standard_error": 0.049, "cells": 6}, "youngs_modulus_gpa": {"mean": 56.084, "standard_error": 3.053, "cells": 6}, "refractive_index": {"mean": 1.501, "standard_error": 0.012, "cells": 4}, "static_dielectric_constant": {"mean": 4.029, "standard_error": 0.12, "cells": 4}, "tauc_gap_ev": {"mean": 6.553, "standard_error": 0.154, "cells": 4}, "mean_coordination": {"mean": 3.742, "standard_error": 0.01, "cells": 6}, "mean_bond_length_angstrom": {"mean": 1.584, "standard_error": 0.003, "cells": 6}, "formation_energy_ev_per_atom": {"mean": -2.697, "standard_error": 0.007, "cells": 6}, "reuss_lower_bound_on_youngs_modulus_gpa": 48.212, "neighbours": {"B": {"O": {"number": 3.0, "median_distance_angstrom": 1.369}}, "Ge": {"O": {"number": 4.0, "median_distance_angstrom": 1.745}}, "O": {"B": {"number": 0.414, "median_distance_angstrom": 1.369}, "Ge": {"number": 0.256, "median_distance_angstrom": 1.745}, "Si": {"number": 1.33, "median_distance_angstrom": 1.62}}, "Si": {"O": {"number": 4.0, "median_distance_angstrom": 1.62}}}, "spectrum": {"note": "Near and below the gap it includes the defect states that so fast a quench leaves.", "photon_energy_ev": [5.6, 6.1, 6.6, 7.1, 7.6, 8.1, 8.6, 9.1, 9.6], "epsilon_2": [0.0, 0.0, 0.008, 0.066, 0.16, 0.313, 0.442, 0.494, 0.698]}, "notes_on_the_results": {"remarks": ["HSE06's highest filled and lowest empty levels at Γ, which may be a defect's, lie 6.38, 6.47, 6.68, 6.60 eV apart in the cells. It puts the six levels on each side of the gap 1.33 eV further apart, on average, than r²SCAN does.", "Tauc's line is fitted to the cells' mean r²SCAN spectrum of independent electrons, raised by that much, where α is 30,000 to 100,000 cm⁻¹. α first reaches 10,000 cm⁻¹ at 7.05 eV and 100,000 cm⁻¹ at 8.40 eV.", "The cells' own indices are 1.486, 1.493, 1.487, 1.536, and those cells' mean density is 2.444 g/cm³."]}, "run_times": ["melt and quench on the learned potential PET-MAD-S 1.6 (with VASP's single points, to correct its pressure), 6 runs (98 to 103 atoms): 5,301 to 8,058 s each on 4 vCPUs (AMD EPYC).", "r²SCAN+rVV10 relaxation in VASP, 6 runs (98 to 103 atoms): 464 to 1,131 s each on 16 vCPUs (AMD EPYC, Intel Xeon).", "r²SCAN response to a field in VASP, 4 runs (98 to 103 atoms): 1,162 to 1,714 s each on 16 vCPUs (AMD EPYC, Intel Xeon).", "r²SCAN+rVV10 force constants in VASP, 4 runs (98 to 103 atoms): 1,016 to 1,979 s each on 16 vCPUs (AMD EPYC, Intel Xeon).", "r²SCAN+rVV10 elastic constants in VASP, 6 runs (98 to 103 atoms): 1,697 to 2,116 s each on 16 vCPUs (AMD EPYC).", "HSE06 levels in VASP, 4 runs (98 to 103 atoms): 169 to 249 s each on 16 vCPUs (AMD EPYC).", "r²SCAN optical spectrum in VASP, 4 runs (98 to 103 atoms): 514 to 1,109 s each on 16 vCPUs (AMD EPYC).", "r²SCAN response to a field in VASP (again, by damped steps, as the Born charges had missed their sum rule) (100 atoms): 3,367 s on 16 vCPUs (AMD EPYC)."]}